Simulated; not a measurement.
{"formula": "Hg3ZrS2Cl6", "space_group": "P2_1/c", "property": "effective masses", "method": {"name": "r²SCAN+rVV10 without spin–orbit coupling or phonons, as the bare bands' conductivity masses, averaged over each edge's carriers at 300 K", "program": "The DFT code and BoltzTraP2 26.3.1", "known_error": "We have no test on bands as narrow as its holes', whose masses depend strongly on the functional, and whose real carriers often hop as small polarons, while in our tests the electrons' masses of 12 semiconductors were 8% off HSE06's."}, "notes": ["The layers lie in the bc plane.", "A carrier's mass is the harmonic mean over directions.", "The distance to the next band is the least at one k-point, among the states within 0.1 eV of the edge.", "Spin–orbit coupling on its heavy atoms can change the masses markedly.", "Coordinates of k are in the reciprocal axes of the conventional cell.", "The remaining notes are on the crystal's structure and ground state.", "The gap of a halide in r²SCAN+rVV10 is typically 25 to 35% too narrow, by our tests."], "values": {"electron_mass_mₑ": 1.3, "electron_masses_by_direction_mₑ": {"at 17° from the normal to the ab plane": 1.1, "along b": 1.4, "at 17° from a": 1.6}, "electron_mass_within_layers_mₑ": 1.2, "electron_density_of_states_mass_mₑ": 2.1, "effective_density_of_conduction_states_at_300_K_per_cm3": 7.8e+19, "conduction_bottom_at": "zone-boundary point k = (0.5, 0.5, −0.5)", "distance_to_the_next_conduction_band_eV": 0.0, "hole_mass_mₑ": 3.4, "hole_masses_by_direction_mₑ": {"at 2° from a": 1.8, "along b": 4.7, "at 2° from the normal to the ab plane": 8.2}, "hole_mass_within_layers_mₑ": 5.9, "hole_density_of_states_mass_mₑ": 4.8, "effective_density_of_valence_states_at_300_K_per_cm3": 2.6e+20, "valence_top_at": "near k = (0.1, 0.01, −0.24)", "distance_to_the_next_valence_band_eV": 0.0}, "structure": {"cell": {"a": 6.546, "b": 7.337, "c": 12.95, "beta": 92.29}, "sites": [["Hg", "2a", 0, 0, 0], ["Hg", "4e", 0.0081, 0.1971, 0.2631], ["Zr", "2d", 0.5, 0, 0.5], ["S", "4e", 0.1633, 0.5435, 0.6688], ["Cl", "4e", 0.1738, 0.6432, 0.9397], ["Cl", "4e", 0.3544, 0.0548, 0.6702], ["Cl", "4e", 0.3697, 0.2049, 0.9342]], "relaxed_in": "r²SCAN+rVV10", "starting_structure": "a measured one from the Crystallography Open Database"}, "ground_state": {"method": "r²SCAN+rVV10", "program": "dft", "energy_above_hull_meV_per_atom": 0, "magnetic_order": "none"}, "notes_on_the_results": {"notes": ["Two bands meet at the conduction bottom."]}, "run_times": {"this_property": ["r²SCAN+rVV10 single point with band energies, 6 runs (24 atoms, 18 k-points): from 11 s (bands at 16 k-points) to 67 s (bands at 320 k-points) on 16 vCPUs (AMD EPYC), summing to 4.2 min.", "r²SCAN+rVV10 single point with band energies (24 atoms, 18 k-points, bands at 1 k-point): 26 s on 4 vCPUs (AMD EPYC).", "BoltzTraP2, band interpolation and Boltzmann transport (24 atoms, 12 bands, 506 irreducible k-points): 20 s on 4 vCPUs (AMD EPYC).", "Together these used 70 vCPU-minutes."]}}